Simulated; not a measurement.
{"formula": "Tl2AgCaCl5", "space_group": "Cmc2_1", "property": "Bader charges", "method": {"name": "r²SCAN+rVV10, with Bader's analysis of the density", "program": "our DFT code", "known_error": "In our tests on over 100 crystals, our DFT code's and VASP's mean charges of an element differed by 0.01 e in the median, and by about 0.3 e at most, in perchlorates, where our DFT code's match a calculation with all the electrons."}, "notes": ["Sites are numbered by element in the order of the structure's list, and are given only where an element's atoms differ by 0.05 e or more.", "A Bader charge is not an oxidation state: in a salt it's usually smaller, and in an alloy it also counts how the atoms share the space.", "Our own script averages the atoms' charges, and gives any maximum of the density on a bond between two like atoms of a non-metal or metalloid to those atoms.", "The values leave out spin–orbit coupling.", "The remaining notes are on the crystal's structure and ground state.", "r²SCAN+rVV10 puts Cu's and Ag's filled d levels too high, so such a compound's gap is typically 1 to 2 eV too narrow, and can close.", "With spin–orbit coupling a gap in r²SCAN+rVV10 is usually too narrow, so it needn't be nearer the real one than the gap without."], "caution": "The crystal's structure or ground state is in some doubt; see the notes after the results.", "values": {"mean_charges_e": {"Tl": 0.75, "Ag": 0.57, "Ca": 1.6, "Cl": -0.73}, "charges_of_unlike_sites_e": {"Cl1": -0.67, "Cl2": -0.78, "Cl3": -0.8, "Cl4": -0.75, "Cl5": -0.66}, "mean_basin_volumes_Å3": {"Tl": 29.6, "Ag": 21.8, "Ca": 13.2, "Cl": 29.8}}, "structure": {"cell": {"a": 4.131, "b": 17.944, "c": 13.118}, "sites": [["Tl", "4a", 0, 0.1086, 0], ["Tl", "4a", 0, 0.1299, 0.3842], ["Ag", "4a", 0, 0.4898, 0.2276], ["Ca", "4a", 0, 0.2051, 0.6798], ["Cl", "4a", 0, 0.0563, 0.6331], ["Cl", "4a", 0, 0.2854, 0.0415], ["Cl", "4a", 0, 0.3092, 0.3168], ["Cl", "4a", 0, 0.3573, 0.6882], ["Cl", "4a", 0, 0.4952, 0.9171]], "relaxed_in": "r²SCAN+rVV10", "starting_structure": "a calculated one from the Alexandria database"}, "ground_state": {"method": "r²SCAN+rVV10", "program": "our DFT code", "energy_above_hull_meV_per_atom": 16, "magnetic_order": "none"}, "notes_on_the_results": {"notes": ["The remaining notes are on the crystal's structure and ground state.", "The crystal's relaxation moved far from the starting structure."]}, "run_times": {"this_property": ["Our DFT code, r²SCAN+rVV10 single point with Bader charges (18 atoms, 96 k-points): 11 s on 16 vCPUs (AMD EPYC)."]}}